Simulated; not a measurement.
{"formula": "Zn2GeF6", "space_group": "P-31m", "property": "relaxed structure and formation energy", "method": {"name": "r²SCAN", "program": "dft", "known_error": "On oxides and halides in our tests, it missed measured formation enthalpies by 0.07 eV per atom and volumes by 1% on average. Its competing phases and elements may have used any of our builds. Put on one zero, their energies agreed within 0.13 meV per atom in nine of ten, but about one magnetic run in fifty ended in another state."}, "notes": ["A learned potential took the relaxation's first steps, and DFT finished it. No distortion of lower symmetry was looked for, except any that an order of spins or orbitals brings, so the crystal may be unstable against one.", "The hull is built from a list of measured and predicted phases of these elements, in the same method. Most of those were relaxed by a learned potential and then loosely by DFT, which in a few left the potential's cell as it was.", "The formation energy is relative to hcp Zn, diamond Ge and F₂ molecules.", "Our list of phases has no other structure of this formula, so none was compared.", "The gap of a halide in r²SCAN is typically 25 to 35% too narrow, by our tests."], "values": {"formation_energy_eV_per_atom": -2.366, "energy_above_hull_meV_per_atom": 108, "cohesive_energy_eV_per_atom": 3.71, "band_gap_eV": 3.86, "gap_is_direct": false, "least_direct_gap_eV": 4.36, "density_g_per_cm3": 4.58, "volume_Å3_per_atom": 12.79, "magnetic_order": "none", "dimensions_of_bonding": 3, "is_polar": false, "nearest_neighbours_Å": {"Zn–F": 2.03, "Ge–F": 2.26}, "neighbours": {"Zn": "6 F at 2.03 Å [ZnF₆ octahedron, angles 83 to 94°]", "Ge": "6 F at 2.26 Å [GeF₆ octahedron]", "F": "2 Zn at 2.03 Å (97° apart) and 1 Ge at 2.26 Å"}, "shortest_distances_of_other_pairs_Å": {"Zn–Zn": 3.05, "Zn–Ge": 3.87}, "lowest_mixture_of_other_formulas": [{"formula": "ZnF2", "space_group": "P4_2/mnm", "share_of_atoms": 0.5, "formation_energy_eV_per_atom": -2.591, "structure_is_from": "the Materials Project"}, {"formula": "ZnGeF6", "space_group": "R-3", "share_of_atoms": 0.444, "formation_energy_eV_per_atom": -2.653, "structure_is_by_analogy": true}, {"formula": "Ge", "share_of_atoms": 0.056}], "energy_above_that_mixture_meV_per_atom": 108}, "structure": {"cell": {"a": 5.279, "c": 4.768}, "sites": [["Zn", "2c", "1/3", "2/3", 0], ["Ge", "1b", 0, 0, 0.5], ["F", "6k", 0.351, 0, 0.2282]], "relaxed_in": "r²SCAN", "before_relaxation": {"source": "a calculated one from the Alexandria database", "space_group": "P-31m", "cell": {"a": 5.372, "c": 4.826}, "sites": [["Zn", "2c", "1/3", "2/3", 0], ["Ge", "1b", 0, 0, 0.5], ["F", "6k", 0.3486, 0, 0.2289]]}}, "notes_on_the_results": {"notes": ["Through its 6 F, Zn shares edges with 3 Zn, and corners with 6 Ge. Through its 6 F, Ge shares corners with 12 Zn.", "No moments survive from a start with parallel spins.", "The band gap is indirect, from a point near k = (0.66, −0.33, 0.24) to A. The least direct gap lies at A. Here k is in the reciprocal axes of the conventional cell."]}, "run_times": {"relaxation_and_ground_state": ["The learned potential PET-MAD, first guess at the structure, which DFT may not use (9 atoms): 16 s on 4 vCPUs (AMD EPYC).", "r²SCAN single point (9 atoms, 96 k-points, spin-polarised): 8 s on 4 vCPUs (AMD EPYC).", "r²SCAN relaxation (9 atoms, 96 k-points, 7 steps): 10 s on 4 vCPUs (AMD EPYC).", "r²SCAN relaxation (9 atoms, 392 k-points, 2 steps): 6 s on 16 vCPUs (AMD EPYC).", "r²SCAN single point with band energies, 3 runs (9 atoms, 96 k-points): from 7 s (bands at 18 k-points) to 9 s (bands at 22 k-points) on 4 vCPUs (AMD EPYC), summing to 25 s.", "Together these used 5.5 vCPU-minutes."]}}